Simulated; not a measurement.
{"formula": "MnCu4In", "space_group": "P6_3mc", "property": "orbital make-up of the electronic states", "method": {"name": "r²SCAN, with Löwdin's projections of the states", "program": "our DFT code", "known_error": "In our tests on 61 crystals, our DFT code and VASP agreed within 0.05 eV on a centre and 1 point on a share nine times in ten, but another choice of orbitals often changes a share by 10 to 60% of itself, and typically moves a centre by 0.1 eV, or by 0.3 for an early metal's d and 0.7 for a metal's p."}, "notes": ["Our DFT code projects the states on free atoms' orbitals, made orthogonal by Löwdin's method, and our own script averages over energy, so counts and shares are approximate.", "A shell's centre is the mean energy of the middle 80% of its filled states, over all its element's atoms, and its marks are the means around their 10% and 90% points. Its count includes its share of the bonds, so a formally empty shell has one too.", "Energies are from the Fermi level, and states are counted down to −12 eV, or −17 for In 5s and In 5p. A shell may have gaps between its marks, so its centre is a mean and needn't be a level. Weight in a distant band can pull a mark far out, and the centre too.", "Densities of states are of both spins, and are converged to about 5%, except beside narrow peaks and in dips. Those at the Fermi level are averaged over about 0.1 eV, so beside a steep edge they take in its tail.", "The rest of the states lies in shells that aren't named, such as most elements' outer s, or in no orbital, as between the atoms. Most metals' empty p shells aren't projected on, so their neighbours' counts and shares take in part of that weight.", "These states are calculated without spin–orbit coupling, which would split In 5p.", "The remaining notes are on the crystal's structure and ground state.", "r²SCAN can give a metal moments that are too large, or that the real one lacks, and can choose the wrong order."], "values": {"filled_shells": {"Mn 3d": {"electrons_per_atom": 5.5, "centre_eV": -3.55, "lower_mark_eV": -4.8, "upper_mark_eV": -1.8}, "Cu 3d": {"electrons_per_atom": 9.8, "centre_eV": -3.15, "lower_mark_eV": -4.5, "upper_mark_eV": -1.9}, "In 5s": {"electrons_per_atom": 1.3, "centre_eV": -6.4, "lower_mark_eV": -8.9, "upper_mark_eV": -1.4}, "In 5p": {"electrons_per_atom": 3.0, "centre_eV": -3.49, "lower_mark_eV": -6.7, "upper_mark_eV": -0.5}}, "states_at_the_fermi_level_per_eV_per_atom": 0.27, "mean_states_per_eV_per_atom_in_ranges_from_the_fermi_level": {"−1.5 to 0 eV": 0.43, "−0.3 to 0 eV": 0.32, "0 to 0.3 eV": 0.2, "0 to 1.5 eV": 0.44}, "shares_at_the_fermi_level_percent": {"In 5p": 30, "Cu 3d": 20, "Mn 3d": 12, "In 5s": 3, "the rest": 35}, "states_at_the_fermi_level_per_eV_per_atom_of_its_element": {"Mn 3d": 0.2, "Cu 3d": 0.079, "In 5s": 0.052, "In 5p": 0.48}}, "structure": {"cell": {"a": 4.91, "c": 7.886}, "sites": [["Mn", "2b", "1/3", "2/3", 0], ["Cu", "2a", 0, 0, 0.0642], ["Cu", "6c", 0.1694, 0.8306, 0.3143], ["In", "2b", "1/3", "2/3", 0.6263]], "relaxed_in": "r²SCAN", "starting_structure": "a calculated one from the Materials Project"}, "ground_state": {"method": "r²SCAN", "program": "our DFT code", "energy_above_hull_meV_per_atom": 0, "magnetic_order": "ferromagnetic"}, "notes_on_the_results": {"notes": ["Within 1.5 eV of the Fermi level the density of states, per eV and atom and averaged over about 0.1 eV, is highest (1.07) at +1.45 eV. Within 1.5 eV of the Fermi level it is lowest (0.18) at +0.25 eV."]}, "run_times": {"this_property": ["Our DFT code, r²SCAN single point with density of states, 2 runs (12 atoms, 2,304-point k-mesh for the density of states, spin-polarised): 86 s (320 k-points) and 3.0 min (1,183 k-points) on 16 vCPUs."]}}